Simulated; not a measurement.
{"formula": "CuBS1.781Se0.219", "space_group": "I-42d", "property": "random alloy", "of": {"alloy": "CuB(S1-xSex)2", "x": 0.109}, "method": {"name": "r²SCAN on a special quasirandom cell of 128 atoms, at 0 K and without the entropy of mixing; the gap is HSE06's without spin–orbit coupling, self-consistent on one k-point, plus what a dense mesh adds in the end members, and with degenerate band edges averaged", "program": "The DFT code, and icet 4.0 for the arrangement", "known_error": "In our tests on 14 alloys of tetrahedral semiconductors, the gap (with spin–orbit coupling, where that was calculated) was on average 0.2 eV narrower than the measured one (mostly at low temperature); outside the nitrides the bowing was on average 0.1 eV off, and usually too small; and six alloys' interaction parameters lay on average 0.03 eV from those fitted to phase diagrams, usually above."}, "notes": ["A point with no name holds a band edge of an end member, and in the alloy may lie on a valley's slope.", "The distances are means over each shared site's 2 nearest atoms.", "Coordinates of k are in the reciprocal axes of the conventional cell."], "values": {"band_gap_eV": 2.66, "band_gap_with_spin_orbit_eV": 2.65, "gap_type": "direct", "valence_top_at": "Γ", "conduction_bottom_at": "Γ", "gaps_to_the_conduction_edge_at_other_points_eV": {"near k = (0.23, 0, 1)": 2.97}, "bowing_at_this_x_eV": 0.6, "end_members_gaps_in_this_structure_eV": {"CuBS2": 2.76, "CuBSe2": 2.39}, "mixing_energy_meV_per_atom": 5.4, "interaction_parameter_eV_per_shared_site": 0.111, "formation_energy_eV_per_atom": -0.412, "density_g_per_cm3": 4.3, "volume_Å3_per_atom": 14.35, "volume_above_vegards_law_percent": 0.0, "mean_nearest_neighbour_distances_Å": {"B–S": 1.95, "B–Se": 2.07}}, "structure": {"cell": {"a": 5.022, "c": 9.103}, "sites": [["Cu", "4a", 0, 0, 0], ["B", "4b", 0, 0, 0.5], [{"S": 0.891, "Se": 0.109}, "8d", 0.3023, 0.25, 0.125]], "relaxed_in": "r²SCAN", "starting_structure": "one between the relaxed CuBS2 and CuBSe2, both begun in the structure of CuBS2, which is a calculated one from the Materials Project"}, "ground_state": {"method": "r²SCAN", "program": "dft", "energy_above_hull_meV_per_atom": 11}, "notes_on_the_results": {"notes": ["Among measured and predicted phases the hull is of CuBS2 (I-42d), Cu3BSe4 (I-42m) and BS (C2/m), and lies 6 meV per atom below the end members in this structure, from which the mixing energy is taken.", "The structure is the supercell's average, in CuBS2's symmetry, and the atoms lie up to 0.17 Å from its sites. A learned potential took the relaxation's first steps, and DFT finished it.", "The formation energy is relative to fcc Cu, α-rhombohedral B, orthorhombic S₈ and trigonal Se."]}, "run_times": {"this_property": ["r²SCAN single point, 2 runs (8 atoms): 6 s (75 k-points, spin-polarised) and 7 s (400 k-points) on 4 vCPUs (AMD EPYC).", "r²SCAN relaxation (8 atoms, 75 k-points, 5 steps): 6 s on 4 vCPUs (AMD EPYC).", "r²SCAN single point with band energies, 2 runs (8 atoms, 75 k-points): 5 s (bands at 3 k-points) and 8 s (bands at 61 k-points) on 4 vCPUs (AMD EPYC).", "The learned potential PET-MAD, first guess at the structure, which DFT may not use (8 atoms): 13 s on 4 vCPUs (AMD EPYC).", "r²SCAN single point, 4 runs (8 atoms): from 7 s (128 k-points) to 11 s (288 k-points) on 4 vCPUs (AMD EPYC), summing to 37 s.", "r²SCAN relaxation (8 atoms, 75 k-points, 5 steps): 10 s on 4 vCPUs (AMD EPYC).", "r²SCAN relaxation (128 atoms, 2×2×2 k-mesh, 4 steps): 1.8 min on 16 vCPUs (AMD EPYC).", "r²SCAN single point with band energies, 4 runs (8 atoms): from 5 s (16 k-points, bands at 4 k-points) to 10 s (75 k-points, bands at 61 k-points) on 4 vCPUs (AMD EPYC), summing to 30 s.", "r²SCAN single point with band energies (128 atoms, 1 k-point, bands at 5 k-points): 51 s on 16 vCPUs (AMD EPYC).", "The learned potential PET-MAD, relaxations of the shaken end members, with the choice of their supercell (128 atoms): 48 s on 4 vCPUs (AMD EPYC).", "HSE06 single point with band energies, 4 runs (8 atoms, bands at 4 k-points): from 11 s (16 k-points) to 21 s (75 k-points) on 16 vCPUs (AMD EPYC), summing to 63 s.", "icet and the learned potential PET-MAD, search for a special quasirandom structure, and its relaxation to start DFT from (128 atoms): 96 s on 4 vCPUs (AMD EPYC).", "r²SCAN+SOC single point with band energies, 2 runs (8 atoms, 16 k-points, bands at 4 k-points): 8 to 13 s each on 4 vCPUs (AMD EPYC).", "HSE06 single point with unfolded bands (128 atoms, 1 k-point, bands at 2 k-points): 17 min on 32 vCPUs (AMD EPYC).", "Together these used 10 vCPU-hours.", "Its runs, timed or not, include those on its pure end members."]}}